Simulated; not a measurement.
{"series": "Li in conducting borides, oxides and phosphides, on a metal's site", "what_changes": "the host", "about": "These values are gathered from the members' own records, and the series may have further members that aren't given here. A pair of members is compared in the methods that have both. The methods disagree on it if two put it in opposite orders, each by more than any stated margin, and it's otherwise too close to tell if one is within that margin. Signs are counted likewise. A percentage is null where the mean size is within the margin. Agreement between methods doesn't show that they're right.", "quantities": [{"quantity": "the solution energy from the guest's element, with the replaced atom going to its own pure element, in eV", "methods_and_checks": [{"for": ["TiB₂ (Ti site)", "ZrB₂ (Zr site)", "NbB₂ (Nb site)", "MoP (Mo site)", "HfB₂ (Hf site)", "TaB₂ (Ta site)", "IrO₂ (Ir site)"], "about": "Calculated in the DFT code at 0 K, at r²SCAN's structures, which began from a learned potential's search. The other methods are single points. These solution energies haven't been checked against measurements."}, {"for": ["RuO₂ (Ru site)"], "about": "The other methods are single points. These solution energies haven't been checked against measurements."}], "members": [{"member": "TiB₂ (Ti site)", "note": "Its own record lists a doubt.", "r²SCAN": 3.07, "PBEsol": 3.38, "RPBE": 2.98, "optB86b-vdW": 3.13}, {"member": "ZrB₂ (Zr site)", "note": "Its own record lists a doubt.", "r²SCAN": 2.95, "PBEsol": 3.29, "RPBE": 2.9, "optB86b-vdW": 3.07}, {"member": "NbB₂ (Nb site)", "note": "Its own record lists a doubt.", "r²SCAN": 0.1, "PBEsol": 0.5, "RPBE": 0.24, "optB86b-vdW": 0.25}, {"member": "MoP (Mo site)", "r²SCAN": 1.08, "PBEsol": 1.24, "RPBE": 1.03, "optB86b-vdW": 1.06}, {"member": "RuO₂ (Ru site)"}, {"member": "HfB₂ (Hf site)", "note": "Its own record lists a doubt.", "r²SCAN": 2.56, "PBEsol": 2.89, "RPBE": 2.44, "optB86b-vdW": 2.64}, {"member": "TaB₂ (Ta site)", "note": "Its own record lists a doubt.", "r²SCAN": -0.76, "PBEsol": -0.32, "RPBE": -0.63, "optB86b-vdW": -0.59}, {"member": "IrO₂ (Ir site)", "r²SCAN": -1.13, "PBEsol": -1.61, "RPBE": -2.03, "optB86b-vdW": -1.67}]}, {"quantity": "the migration barrier of the guest and a vacancy as a pair, along the easiest direction, in eV", "methods_and_checks": [{"for": ["TiB₂ (Ti site)", "ZrB₂ (Zr site)", "NbB₂ (Nb site)", "MoP (Mo site)", "HfB₂ (Hf site)", "TaB₂ (Ta site)", "IrO₂ (Ir site)"], "about": "Calculated in the DFT code at 0 K, at r²SCAN's structures, which began from a learned potential's search. The other methods are single points. In compounds, activation energies were on average 51% off the measured ones, and 9 of 10 were too high. That misses our mark for the values."}, {"for": ["RuO₂ (Ru site)"], "about": "The other methods are single points. In compounds, activation energies were on average 51% off the measured ones, and 9 of 10 were too high. That misses our mark for the values."}], "members": [{"member": "TiB₂ (Ti site)", "note": "Its own record lists a doubt.", "r²SCAN": 4.97, "PBEsol": 5.11, "RPBE": 4.76, "optB86b-vdW": 4.93}, {"member": "ZrB₂ (Zr site)", "note": "Its own record lists a doubt.", "r²SCAN": 4.41, "PBEsol": 4.57, "RPBE": 4.32, "optB86b-vdW": 4.43}, {"member": "NbB₂ (Nb site)", "note": "Its own record lists a doubt.", "r²SCAN": 5.89, "PBEsol": 6.16, "RPBE": 5.72, "optB86b-vdW": 5.83}, {"member": "MoP (Mo site)", "note": "Its own record lists a doubt.", "r²SCAN": 3.85, "PBEsol": 4.06, "RPBE": 3.73, "optB86b-vdW": 3.89}, {"member": "RuO₂ (Ru site)"}, {"member": "HfB₂ (Hf site)", "note": "Its own record lists a doubt.", "r²SCAN": 4.92, "PBEsol": 5.03, "RPBE": 4.72, "optB86b-vdW": 4.86}, {"member": "TaB₂ (Ta site)", "note": "Its own record lists a doubt.", "r²SCAN": 6.17, "PBEsol": 6.35, "RPBE": 5.87, "optB86b-vdW": 6.0}, {"member": "IrO₂ (Ir site)", "note": "Its own record lists a doubt.", "r²SCAN": 3.78, "PBEsol": 3.74, "RPBE": 3.35, "optB86b-vdW": 3.66}]}, {"quantity": "the activation energy at a fixed concentration of vacancies, in eV", "methods_and_checks": [{"for": ["TiB₂ (Ti site)", "ZrB₂ (Zr site)", "NbB₂ (Nb site)", "MoP (Mo site)", "HfB₂ (Hf site)", "TaB₂ (Ta site)", "IrO₂ (Ir site)"], "about": "Calculated in the DFT code at 0 K, at r²SCAN's structures, which began from a learned potential's search. The other methods are single points. In compounds, activation energies were on average 51% off the measured ones, and 9 of 10 were too high. That misses our mark for the values."}, {"for": ["RuO₂ (Ru site)"], "about": "The other methods are single points. In compounds, activation energies were on average 51% off the measured ones, and 9 of 10 were too high. That misses our mark for the values."}], "members": [{"member": "TiB₂ (Ti site)", "note": "Its own record lists a doubt.", "r²SCAN": 5.43, "PBEsol": 5.52, "RPBE": 5.14, "optB86b-vdW": 5.33}, {"member": "ZrB₂ (Zr site)", "note": "Its own record lists a doubt.", "r²SCAN": 4.94, "PBEsol": 5.06, "RPBE": 4.77, "optB86b-vdW": 4.9}, {"member": "NbB₂ (Nb site)", "note": "Its own record lists a doubt.", "r²SCAN": 5.87, "PBEsol": 6.15, "RPBE": 5.71, "optB86b-vdW": 5.82}, {"member": "MoP (Mo site)", "note": "Its own record lists a doubt.", "r²SCAN": 3.72, "PBEsol": 3.96, "RPBE": 3.6, "optB86b-vdW": 3.78}, {"member": "RuO₂ (Ru site)"}, {"member": "HfB₂ (Hf site)", "note": "Its own record lists a doubt.", "r²SCAN": 5.51, "PBEsol": 5.59, "RPBE": 5.22, "optB86b-vdW": 5.38}, {"member": "TaB₂ (Ta site)", "note": "Its own record lists a doubt.", "r²SCAN": 6.17, "PBEsol": 6.37, "RPBE": 5.88, "optB86b-vdW": 6.01}, {"member": "IrO₂ (Ir site)", "note": "Its own record lists a doubt.", "r²SCAN": 3.75, "PBEsol": 3.72, "RPBE": 3.32, "optB86b-vdW": 3.64}]}, {"quantity": "the binding energy of the lowest pair of the guest and a vacancy, positive where they attract, in eV", "methods_and_checks": [{"for": ["TiB₂ (Ti site)", "ZrB₂ (Zr site)", "NbB₂ (Nb site)", "MoP (Mo site)", "HfB₂ (Hf site)", "TaB₂ (Ta site)", "IrO₂ (Ir site)"], "about": "Calculated in the DFT code at 0 K, at r²SCAN's structures, which began from a learned potential's search. The other methods are single points. In compounds, activation energies were on average 51% off the measured ones, and 9 of 10 were too high. That misses our mark for the values."}, {"for": ["RuO₂ (Ru site)"], "about": "The other methods are single points. In compounds, activation energies were on average 51% off the measured ones, and 9 of 10 were too high. That misses our mark for the values."}], "members": [{"member": "TiB₂ (Ti site)", "note": "Its own record lists a doubt.", "r²SCAN": -0.46, "PBEsol": -0.41, "RPBE": -0.38, "optB86b-vdW": -0.39}, {"member": "ZrB₂ (Zr site)", "note": "Its own record lists a doubt.", "r²SCAN": -0.53, "PBEsol": -0.5, "RPBE": -0.45, "optB86b-vdW": -0.47}, {"member": "NbB₂ (Nb site)", "note": "Its own record lists a doubt.", "r²SCAN": 0.02, "PBEsol": 0.01, "RPBE": 0.01, "optB86b-vdW": 0.01}, {"member": "MoP (Mo site)", "note": "Its own record lists a doubt.", "r²SCAN": 0.13, "PBEsol": 0.1, "RPBE": 0.13, "optB86b-vdW": 0.11}, {"member": "RuO₂ (Ru site)"}, {"member": "HfB₂ (Hf site)", "note": "Its own record lists a doubt.", "r²SCAN": -0.59, "PBEsol": -0.57, "RPBE": -0.5, "optB86b-vdW": -0.52}, {"member": "TaB₂ (Ta site)", "note": "Its own record lists a doubt.", "r²SCAN": 0.0, "PBEsol": -0.01, "RPBE": -0.01, "optB86b-vdW": -0.01}, {"member": "IrO₂ (Ir site)", "note": "Its own record lists a doubt.", "r²SCAN": 0.03, "PBEsol": 0.02, "RPBE": 0.03, "optB86b-vdW": 0.02}]}]}